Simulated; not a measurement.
{"formula": "Rb2Sb2Se3S", "space_group": "P1", "property": "point defect", "of": {"defect": "Te on Sb's site", "site": ["Sb", "1a", 0.5668, 0.44, 0.9929]}, "method": {"name": "HSE06 supercell at one k-point, with the atoms held where r²SCAN+rVV10 left them after a search in PBEsol, and corrected for its size", "program": "VASP 6.6.1, with our DFT code for the band gap and the permittivities, and pydefect 0.10.1 for the correction"}, "notes": ["Charges from +1 to −1 were calculated, in a supercell of 48 atoms whose images lie 12.6 Å apart. There, at one mean-value k-point, away from Γ, VASP relaxed 13 defect structures with PBEsol, and then, with r²SCAN+rVV10, the best at each charge that the defect held. A relaxation stops, often at its first step in the second functional, once it is predicted to gain under 4 meV more in the first or 8 meV in the second, and that gain is counted. One that runs out of steps may have up to 50 meV left. The size correction (after Kumagai and Oba) uses a static permittivity of 5 to 32 by axis. Of two sites it is on the one that is lowest at a charge of +1, by 0.05 eV in PBEsol. Its other charges were started only there, and on another site its levels may differ.", "Only the nearest neighbours are listed, so longer bonds may be left out.", "The remaining notes are on the crystal's structure and ground state.", "The gap in r²SCAN+rVV10 is typically 20 to 30% too narrow, by our tests."], "structure": {"cell": {"a": 6.63, "b": 6.794, "c": 7.117, "alpha": 113.72, "beta": 106.92, "gamma": 93.58}, "sites": [["Rb", "1a", 0, 0, 0], ["Rb", "1a", 0.3137, 0.7146, 0.4805], ["Sb", "1a", 0.5668, 0.44, 0.9929], ["Sb", "1a", 0.7319, 0.2567, 0.4662], ["Se", "1a", 0.3674, 0.2346, 0.5242], ["Se", "1a", 0.8017, 0.6285, 0.4579], ["Se", "1a", 0.9313, 0.4637, 0.9297], ["S", "1a", 0.5105, 0.0928, 0.0101]], "relaxed_in": "r²SCAN+rVV10", "starting_structure": "a calculated one from the Open Quantum Materials Database"}, "values": {"host_band_gap_eV": 2.14, "stable_charges": [1, -1], "transition_levels": [{"charges": "+1/-1", "above_valence_band_eV": 1.12, "below_conduction_band_eV": 1.03}]}, "ground_state": {"method": "r²SCAN+rVV10", "program": "our DFT code", "energy_above_hull_meV_per_atom": 21, "magnetic_order": "none"}, "notes_on_the_results": {"notes": ["VASP then ran HSE06 on four of the defect's structures and on the perfect cell, with the atoms held. Those are the states that were stable in r²SCAN or might become so, and the hybrid hasn't tested any other charge. The valence-band top is the perfect cell's highest level, moved by r²SCAN's step from its k-point to the true top, and the gap of 2.1 eV is HSE06's by our DFT code. These values leave out spin–orbit coupling, which narrows the ground state's gap by 0.05 eV.", "As the Fermi level rises through the gap, the defect's charge goes from +1 to −1. (+1/−1) lies 1.12 eV above the valence-band top and 1.03 eV below the conduction-band bottom. It takes more than one electron at once (negative U), and there the charge 0 lies 0.21 eV higher.", "Counting from the valence-band top, the study from r²SCAN+rVV10's energies, in the same gap, has (+1/−1) at 0.96 eV.", "At a charge of +1, it has 1 S at 2.35 Å and 3 Se at 2.52 to 2.84 Å, where Sb had 1 S at 2.42 Å and 3 Se at 2.59 to 2.89 Å. At a charge of −1, it has 2 Se at 2.57 to 2.62 Å, where Sb had 1 S at 2.42 Å and 3 Se at 2.59 to 2.89 Å (of which 1 Se is now 3.13 Å away and 1 S is now 3.85 Å away), and lies 0.4 Å off the site, and one S atom has moved 1.5 Å away from the defect's site."], "on_the_method": {"known_error": "Twenty donors' levels were 0.13 eV from measured ones on average, but the eight deeper than 0.1 eV were 0.3 off and the worst 1.2."}}, "run_times": {"this_property": ["Our DFT code, r²SCAN single point (8 atoms, 36 k-points): 9 s on 4 vCPUs (Intel Xeon).", "Our DFT code, r²SCAN single point (8 atoms, 150 k-points): 10 s on 16 vCPUs (Intel Xeon).", "Our DFT code, r²SCAN single point with band energies (8 atoms, 36 k-points, bands at 155 k-points): 17 s on 16 vCPUs (Intel Xeon).", "Our DFT code, r²SCAN single point with band energies, 4 runs (8 atoms): from 15 s (36 k-points, bands at 15 k-points) to 26 s (36 k-points, bands at 80 k-points) on 4 vCPUs (Intel Xeon), summing to 81 s.", "Our DFT code, HSE06 single point with band energies (8 atoms, 48 k-points, bands at 3 k-points): 3.4 min on 16 vCPUs (Intel Xeon).", "Our DFT code, r²SCAN DFPT Γ-point phonons, permittivity and Born charges with their ground state (8 atoms, 4×4×4 k-mesh, further k-points of its own for the field's response): 54 s on 16 vCPUs (AMD EPYC).", "pydefect, finite-size charge corrections, 22 runs: 1 to 3 s each on 4 vCPUs, summing to 37 s.", "Its runs, timed or not, include those on the perfect crystal, and the semilocal search for the defect's structures."]}}